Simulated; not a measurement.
{"formula": "Sc3CoGa5", "space_group": "Amm2", "property": "Bader charges", "method": {"name": "r²SCAN, with Bader's analysis of the density", "program": "our DFT code", "known_error": "In our tests on over 100 crystals, our DFT code's and VASP's mean charges of an element differed by 0.01 e in the median, and by about 0.3 e at most, in perchlorates, where our DFT code's match a calculation with all the electrons."}, "notes": ["Sites are numbered by element in the order of the structure's list, and are given only where an element's atoms differ by 0.05 e or more.", "A Bader charge is not an oxidation state: in a salt it's usually smaller, and in an alloy it also counts how the atoms share the space.", "Our own script averages the atoms' charges, and gives any maximum of the density on a bond between two like atoms of a non-metal or metalloid to those atoms.", "Electrons between the atoms, as in an electride, count as an atom's unless the density has a maximum there.", "These calculations were built for searches that have targets. A number that is said to meet or count for no target, or not to be judged, is one that we don't rely on.", "The remaining notes are on the crystal's structure and ground state.", "r²SCAN puts the magnetic metals Cr, Fe and Co too low in energy beside many of their compounds, so one that has been made can seem unstable, most of all where that element is among its competing phases."], "caution": "The crystal's structure or ground state is in some doubt; see the notes after the results.", "values": {"mean_charges_e": {"Sc": 1.48, "Co": -0.59, "Ga": -0.77}, "charges_of_unlike_sites_e": {"Sc1": 1.52, "Sc2": 1.46, "Ga1": -0.5, "Ga2": -0.5, "Ga3": -1.17}, "mean_basin_volumes_Å3": {"Sc": 11.7, "Co": 15.5, "Ga": 20.3}}, "structure": {"cell": {"a": 4.085, "b": 11.761, "c": 6.337}, "sites": [["Sc", "2a", 0, 0, 0], ["Sc", "4d", 0, 0.2156, 0.3367], ["Co", "2b", 0.5, 0, 0.3137], ["Ga", "2a", 0, 0, 0.5171], ["Ga", "4e", 0.5, 0.1293, 0.6468], ["Ga", "4e", 0.5, 0.1557, 0.0544]], "relaxed_in": "r²SCAN", "starting_structure": "a calculated one from the Materials Project"}, "ground_state": {"method": "r²SCAN", "program": "our DFT code", "energy_above_hull_meV_per_atom": 49, "magnetic_order": "antiferromagnetic"}, "repeats": [{"of": "Bader's analysis", "report": ["The program critic2 divided VASP's r²SCAN density of our DFT code's structure among the atoms by Bader's method.", "Against our DFT code on the same structure, VASP finds moments that differ by up to 1.97 μB.", "This run departs from the one that found the crystal's state: a moment differs by 1.99 μB. So one of the two isn't converged, or they are in different states. Both runs are VASP's, so its figures, which follow, aren't judged. Bader charges, in e, as each element's mean: Sc +1.46, Co −0.58 and Ga −0.76. Where an element's atoms differ, their charges by site are: Sc1 +1.50, Sc2 +1.45, Ga1 −0.51, Ga2 −0.49 and Ga3 −1.16."]}], "notes_on_the_results": {"notes": ["The remaining notes are on the crystal's structure and ground state.", "The crystal lies 49 meV per atom above another structure of this formula, one built by analogy with a form of Lu₃CoGa₅, in space group P-62m.", "Only some starts reach its moments, and DFT often gives such a metal moments that the real one lacks, so this one's may not be real."]}, "run_times": {"this_property": ["Our DFT code, r²SCAN single point with Bader charges (18 atoms, 320 k-points, spin-polarised): 2.3 min on 16 vCPUs (Intel Xeon)."]}}